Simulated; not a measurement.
{"series": "Ru in place of Si at the grain boundaries of WSi2 (C11b)", "what_changes": "the boundary", "about": "These values are gathered from the members' own records, and the series may have further members that aren't given here. A pair of members is compared in the methods that have both. The methods disagree on it if two put it in opposite orders, each by more than any stated margin, and it's otherwise too close to tell if one is within that margin. Signs are counted likewise. A percentage is null where the mean size is within the margin. Agreement between methods doesn't show that they're right.", "quantities": [{"quantity": "segregation energy, in eV: the guest's lowest form at the boundary less its lowest in the bulk, so negative where it's bound", "methods_and_checks": [{"for": ["(103)[010] symmetric tilt boundary", "(211) twin boundary", "(114)[1-10] symmetric tilt boundary"], "about": "r²SCAN relaxations, from a learned potential's search, with the other methods as single points on those structures, scaled to their own lattices. They're at 0 K, with one guest in a small periodic cell. A guest is kept to its named sort of site, in the bulk too, though it may prefer another. In our tests on 6 cases in conducting compounds, twice the area moved the lowest segregation energy by 0.03 eV on average (3% of the mean size, and at most 0.05 eV), and the change in the work of separation by 0.02 eV on average (2% of the mean size, and at most 0.03 eV). Harder searches on other potentials found a form over 0.05 eV lower, in the bulk or at the boundary, in 1 of 20 random cases, and on the faces in 1 of 20. The wider cells were of NiAl, RuAl and TiN, the searches were in those, ZrN and TaN, and neither had a silicide or an antisite. The perfect crystal's energy, from which a segregation energy counts, is corrected to a cell of 432 sites, by a method's own change there, or else by that of r²SCAN (or RPBE, for RPBE+D4). In MoSi2 and WSi2 a defect's energy can converge slowly with the cell's size. So a weak binding's sign may differ at a lower coverage. Too few measurements could be compared to pass or fail our segregation energies in conducting compounds. Against the only one, a loosely measured free energy in NiAl, r²SCAN bound the guest too strongly, by 438% of the measured size."}, {"for": ["(112)[1-10] symmetric tilt boundary"], "about": "r²SCAN relaxations, from a learned potential's search, with the other methods as single points on those structures, scaled to their own lattices. They're at 0 K, with one guest in a small periodic cell. A guest is kept to its named sort of site, in the bulk too, though it may prefer another. In our tests on 6 cases in conducting compounds, twice the area moved the lowest segregation energy by 0.03 eV on average (3% of the mean size, and at most 0.05 eV), and the change in the work of separation by 0.02 eV on average (2% of the mean size, and at most 0.03 eV). Harder searches on other potentials found a form over 0.05 eV lower, in the bulk or at the boundary, in 1 of 20 random cases, and on the faces in 1 of 20. The wider cells were of NiAl, RuAl and TiN, the searches were in those, ZrN and TaN, and neither had a silicide or an antisite. In MoSi2 and WSi2 a defect's energy can converge slowly with the cell's size. So a weak binding's sign may differ at a lower coverage. For Si sites at this twin the two cells' errors mostly cancel, so the perfect crystal's usual cell is kept. Too few measurements could be compared to pass or fail our segregation energies in conducting compounds. Against the only one, a loosely measured free energy in NiAl, r²SCAN bound the guest too strongly, by 438% of the measured size."}], "members": [{"member": "(103)[010] symmetric tilt boundary", "r²SCAN": -2.13, "PBEsol": -1.78, "RPBE": -1.76}, {"member": "(211) twin boundary", "r²SCAN": -2.8, "PBEsol": -2.6, "RPBE": -2.5}, {"member": "(112)[1-10] symmetric tilt boundary", "r²SCAN": -2.4, "PBEsol": -2.21, "RPBE": -2.08}, {"member": "(114)[1-10] symmetric tilt boundary", "r²SCAN": -3.67, "PBEsol": -3.38, "RPBE": -3.22}], "agreement": {"margin": 0.05, "all methods": {"on_each_member's_sign": {"agree": 4, "disagree": 0}, "on_each_pair's_order": {"agree": 6, "disagree": 0}}, "PBEsol against r²SCAN": {"on_each_member's_sign": {"agree": 4, "disagree": 0}, "on_each_pair's_order": {"agree": 6, "disagree": 0}, "mean_difference": 0.257, "mean_absolute_difference_as_percent_of_the_mean_size": 9.4, "mean_absolute_difference_in_changes_between_members_as_percent_of_their_mean_size": 11.4}, "RPBE against r²SCAN": {"on_each_member's_sign": {"agree": 4, "disagree": 0}, "on_each_pair's_order": {"agree": 6, "disagree": 0}, "mean_difference": 0.36, "mean_absolute_difference_as_percent_of_the_mean_size": 13.1, "mean_absolute_difference_in_changes_between_members_as_percent_of_their_mean_size": 10.0}}}, {"quantity": "change in the ideal work of separation, in eV for each guest, when the boundary is parted into two free faces, with the guest in its lowest form on or just under either face", "methods_and_checks": ["r²SCAN relaxations, from a learned potential's search, with the other methods as single points on those structures, scaled to their own lattices. They're at 0 K, with one guest in a small periodic cell. A guest is kept to its named sort of site, in the bulk too, though it may prefer another. In our tests on 6 cases in conducting compounds, twice the area moved the lowest segregation energy by 0.03 eV on average (3% of the mean size, and at most 0.05 eV), and the change in the work of separation by 0.02 eV on average (2% of the mean size, and at most 0.03 eV). Harder searches on other potentials found a form over 0.05 eV lower, in the bulk or at the boundary, in 1 of 20 random cases, and on the faces in 1 of 20. The wider cells were of NiAl, RuAl and TiN, the searches were in those, ZrN and TaN, and neither had a silicide or an antisite. Too few measurements could be compared to pass or fail our changes to cohesion in conducting compounds. r²SCAN had the right sign for 0 of 2 guests that mechanical tests find to strengthen NiAl's boundaries, or for 2 of 2 with the guest left where the cut finds it. No other compound was checked."], "members": [{"member": "(103)[010] symmetric tilt boundary", "r²SCAN": -0.35, "PBEsol": -0.32, "RPBE": -0.34}, {"member": "(211) twin boundary", "r²SCAN": -0.03, "PBEsol": -0.05, "RPBE": -0.01}, {"member": "(112)[1-10] symmetric tilt boundary", "r²SCAN": -0.02, "PBEsol": 0.02, "RPBE": -0.03}, {"member": "(114)[1-10] symmetric tilt boundary", "r²SCAN": 1.11, "PBEsol": 1.08, "RPBE": 1.06}], "agreement": {"margin": 0.05, "all methods": {"on_each_member's_sign": {"agree": 2, "disagree": 0, "too_close_to_tell": 2}, "on_each_pair's_order": {"agree": 5, "disagree": 0, "too_close_to_tell": 1}}, "PBEsol against r²SCAN": {"on_each_member's_sign": {"agree": 2, "disagree": 0, "too_close_to_tell": 2}, "on_each_pair's_order": {"agree": 5, "disagree": 0, "too_close_to_tell": 1}, "mean_difference": 0.005, "mean_absolute_difference_as_percent_of_the_mean_size": 7.9, "mean_absolute_difference_in_changes_between_members_as_percent_of_their_mean_size": 5.9}, "RPBE against r²SCAN": {"on_each_member's_sign": {"agree": 2, "disagree": 0, "too_close_to_tell": 2}, "on_each_pair's_order": {"agree": 5, "disagree": 0, "too_close_to_tell": 1}, "mean_difference": -0.0075, "mean_absolute_difference_as_percent_of_the_mean_size": 6.0, "mean_absolute_difference_in_changes_between_members_as_percent_of_their_mean_size": 5.2}}}]}